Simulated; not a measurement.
{"formula": "KZn(BH4)Cl2", "space_group": "P2_1/m", "property": "elastic stiffness", "method": {"name": "r²SCAN, from the stresses under small strains with the atoms relaxed, at 0 K", "program": "dft", "known_error": "In our tests of r²SCAN on semiconductors and insulators without moments, the bulk modulus was typically 6% from the measured one (167 crystals), and the shear modulus 4%, mostly too high (57)."}, "notes": ["The remaining notes are on the crystal's structure and ground state.", "The gap in r²SCAN is typically 20 to 30% too narrow, by our tests."], "caution": "Some of these results are doubtful; see the notes after them.", "values": {"bulk_modulus_GPa": null, "shear_modulus_GPa": null, "young_modulus_GPa": null, "poisson_ratio": null, "elastically_stable": null, "elastic_constants_GPa": null, "density_g_per_cm3": 2.03}, "structure": {"cell": {"a": 6.414, "b": 6.007, "c": 8.331, "beta": 103.99}, "sites": [["K", "2e", 0.0031, 0.25, 0.2756], ["Zn", "2e", 0.4917, 0.25, 0.6681], ["B", "2e", 0.7196, 0.25, 0.9087], ["H", "2e", 0.6386, 0.25, 0.0247], ["H", "2e", 0.9125, 0.25, 0.9356], ["H", "4f", 0.3414, 0.5761, 0.1722], ["Cl", "2e", 0.1441, 0.25, 0.6645], ["Cl", "2e", 0.5571, 0.25, 0.4162]], "relaxed_in": "r²SCAN", "starting_structure": "a calculated one from the Materials Project"}, "ground_state": {"method": "r²SCAN", "program": "dft", "energy_above_hull_meV_per_atom": 25, "magnetic_order": "none"}, "notes_on_the_results": {"notes": ["A strain of about 1% moves atoms by up to 0.62 Å, and that cell ends about 7 meV per atom below the relaxed crystal. So the crystal is unstable, or only a small barrier keeps it from a lower structure, and there are no reliable elastic constants. Atoms of the site Zn move furthest, one of them roughly along b, under the strain ε₁ = +0.1%, ε₃ = −0.1%, ε₄ = +0.1%, ε₅ = −1.5%, ε₆ = +1.5% (x along a and y in the plane of a and b).", "A linear fit to the stresses all the same gives, in GPa, C₁₁ = 16.4, C₁₂ = 7.3, C₁₃ = 7.9, C₂₂ = 18.5, C₂₃ = 3.3, C₃₃ = 27.6, C₄₄ = 8.2, C₅₅ = 6.2, C₆₆ = −16.3, C₁₅ = 0.0, C₂₅ = 1.6, C₃₅ = 6.8, C₄₆ = −5.8 (atoms relaxed under strains of about 1%, x along a and y in the plane of a and b). By those the crystal would be mechanically unstable. These numbers may be far off, and don't count as results.", "That fit includes the lower structure's stress, so its numbers aren't this crystal's."]}, "run_times": {"this_property": ["r²SCAN relaxation in a fixed cell for the elastic constants, 8 runs (18 atoms, 60 k-points): from 10 s (5 steps) to 44 s (12 steps) on 16 vCPUs, summing to 3.4 min."]}}